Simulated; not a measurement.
{"formula": "C6H8MnO4S2", "space_group": "P2_12_12", "property": "altermagnetism and spin splitting", "method": {"name": "r²SCAN+rVV10", "program": "dft", "known_error": "Its classing of a given order agreed with a second analysis for all 137 antiferromagnets in our tests, and r²SCAN overstated the largest splitting by 40% in the one metal that we set against photoemission (Yang et al., arXiv:2405.12575)."}, "notes": ["These values belong to the calculated collinear order, which may well not be the real one, and another order would have others.", "In the calculated order, spins are opposed in all of the Mn–Mn pairs at 5.41 Å and in none at 5.54 Å. The real crystal's pattern can be another.", "A mean splitting is over a k-mesh with points where symmetry allows no splitting, which in our tests made it typically 5% too low, and can hide most of a small one.", "The remaining notes are on the crystal's structure and ground state.", "Without a U, the gap in r²SCAN+rVV10 of a compound with moments on an open d shell can be several times too narrow.", "r²SCAN+rVV10 can choose the wrong magnetic order, or give one to a crystal that really has none."], "caution": "Some of these results are doubtful; see the notes after them.", "structure": {"cell": {"a": 5.537, "b": 9.276, "c": 8.091}, "sites": [["Mn", "2a", 0, 0, 0.0146], ["H", "4c", 0.0141, 0.2916, 0.4046], ["H", "4c", 0.162, 0.6214, 0.2539], ["H", "4c", 0.1774, 0.9315, 0.5487], ["H", "4c", 0.2422, 0.0815, 0.4236], ["C", "4c", 0.0528, 0.7171, 0.2777], ["C", "4c", 0.1338, 0.9832, 0.431], ["C", "4c", 0.16, 0.2887, 0.1579], ["O", "4c", 0.2061, 0.1866, 0.0619], ["O", "4c", 0.2205, 0.9046, 0.834], ["S", "4c", 0.2464, 0.8731, 0.2623]], "relaxed_in": "r²SCAN+rVV10", "starting_structure": "a measured one from the Crystallography Open Database"}, "values": {"is_altermagnet": true, "largest_spin_moment_within_a_sphere_μB": 4.11, "wave_type": "d", "mean_splitting_in_the_top_1_eV_of_filled_states_eV": 0.002, "mean_splitting_in_the_bottom_1_eV_of_empty_states_eV": 0.012, "largest_splitting_in_those_filled_states_eV": 0.014, "is_clearly_below_other_sorts_of_order": false, "best_other_order_less_best_altermagnet_meV_per_magnetic_atom": 0.0}, "ground_state": {"method": "r²SCAN+rVV10", "program": "dft", "energy_above_hull_meV_per_atom": 157, "magnetic_order": "antiferromagnetic"}, "notes_on_the_results": {"notes": ["It is an altermagnet, of d-wave type. No translation or inversion takes one spin's atoms to the other's, but a twofold screw rotation does. So the two spins' bands are split, with a sign that changes across two surfaces through Γ. Of the orders that were searched, the best that isn't an altermagnet lies within 0.5 meV per Mn of it, which is too close to rank. That compares the best order of each sort on the structure and k-points of the search's rougher runs, and so leaves out what each gains by relaxing. The two oppose about the same shares of the near pairs of spins, so a list of orders by those shares may show them as one. An order that alternates from cell to cell is no altermagnet. For each of the 7 distinct ways to double the cell, the one that is most like this order was also run, with no atom moved from this order's own relaxed structure. The lowest of those, which alternates across the (001) planes, lies within 0.5 meV per Mn of it, which is too close to rank. The energy that is given for the best other order counts the lowest of the doubled cells too.", "The splittings leave out spin–orbit coupling, and are between each band and the same band of the other spin at its k-point. The largest splitting found in the top 1 eV of the filled states is 0.014 eV, between −0.17 and −0.16 eV from the valence top, at a point near k = (0.36, 0.28, 0.04). Bands are paired in order of energy, which understates a splitting where they cross. Here k is in the reciprocal axes of the conventional cell.", "The remaining notes are on the crystal's structure and ground state.", "Its volume ends 5% smaller than in the measured structure from which it began. The calculation leaves out thermal and zero-point expansion."]}, "run_times": {"this_property": ["r²SCAN+rVV10 single point, 8 runs (spin-polarised): from 30 s to 48 s (both of those: 84 atoms, 32 k-points) on 16 vCPUs (AMD EPYC), summing to 5.0 min."]}}